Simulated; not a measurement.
{"formula": "ZnCoP2O7", "space_group": "P2_1/c", "property": "lattice thermal conductivity", "of": {"temperature_K": 600}, "method": {"name": "the phonons' Boltzmann equation with three-phonon, four-phonon and isotope scattering but none by spins, and wave-like tunnelling between branches, on forces from r²SCAN+U", "program": "The DFT code, phono3py 4.13 and FourPhonon 1.3, with our own scripts for the force constants", "known_error": "In our test of r²SCAN near 300 K on 7 crystals with such strongly damped phonons, it was typically a factor of 1.4 from the measured value, and mostly too low. None of those was a metal or a magnet, or held hydrogen."}, "notes": ["The crystal is taken as perfectly ordered, and any mixing of its elements on one kind of site, as in a solid solution, would usually lower the conductivity, and greatly if their masses differ widely.", "The conductivity is a mean over directions, for the perfect lattice as it is at 0 K, whether or not that survives to this temperature.", "The force constants were fitted to the forces in 70 randomly displaced supercells, with Born charges found by perturbation theory with PBEsol+U, on the crystal as relaxed in that, with a U of 3.32 eV on Co.", "The forces are those of the antiferromagnetic state that was calculated, at 0 K. Heat that the spins carry is left out, and so is their scattering of phonons. That scattering would lower the lattice's part, above all where the spins are disordered. In our test at 300 K, MnF₂, MnO and MnTe, and NiO and Fe₂O₃ with a U, came out at 0.7 to 1.4 times their measured conductivities, but Cr₂O₃ at 3.4 times.", "The strongest bonds set the cubic forces' share, which says little of a loosely held atom.", "The carriers' medians are weighted by the heat that each mode carries, and that of the free path needn't be the product of the other two. These medians follow whichever modes still carry the heat, so more scattering can raise them.", "Branches are counted from the lowest at each wavevector.", "The phonons' mesh has 125 wavevectors, and a listed mode's share of the heat is that of all its equivalent wavevectors together. The modes nearest Γ also stand for the longer waves that the mesh misses, so their shares, and those of the lowest frequencies, depend on the mesh. The four-phonon rates are sampled at random, so the lifetime and share of a mode that is scattered mostly that way can be far off.", "Tunnelling between branches is in the conductivity, and is left out of the shares of the heat and of the medians.", "An element's sites are numbered in the order in which the structure lists them.", "The heat capacity and the diffusivity too are the vibrations' alone.", "Wavevectors q are in the reciprocal axes of the conventional cell.", "The remaining notes are on the crystal's structure and ground state.", "In our tests on oxides, the gap in r²SCAN with a U missed measured ones by 0.5 eV on average, and was about as often too wide as too narrow.", "r²SCAN+U can choose the wrong magnetic order, or give one to a crystal that really has none."], "caution": "Some of these results are doubtful; see the notes after them.", "values": {"conductivity_W_per_m_K": 1.9, "conductivity_by_axis_W_per_m_K": {"a": 2.1, "b": 1.8, "c": 2.1}, "principal_conductivities_W_per_m_K": [1.7, 1.8, 2.3], "isotopically_pure_conductivity_W_per_m_K": 2.0, "conductivity_in_100_nm_grains_W_per_m_K": 1.8, "conductivity_by_axis_within_one_100_nm_grain_W_per_m_K": {"a": 1.9, "b": 1.7, "c": 1.8}, "frequency_below_which_heat_is_carried_in_100_nm_grains_cm-1": {"50%": 67, "90%": 329}, "percent_of_heat_by_the_lowest_three_branches_in_100_nm_grains": 64, "lattice_thermal_diffusivity_mm2_per_s": 0.6, "isochoric_heat_capacity_MJ_per_m3_K": 3.26, "heat_carriers": {"median_free_path_nm": 11, "median_speed_km_per_s": 3.2, "median_lifetime_ps": 3.0, "percent_of_heat_capacity_that_carries_half_the_heat": 0.45}, "frequency_below_which_heat_is_carried_cm-1": {"50%": 60, "90%": 247}, "percent_of_heat_by_frequency_cm-1": {"0 to 100": 76, "100 to 200": 13, "200 to 300": 3, "300 to 400": 1, "400 to 500": 1, "500 to 600": 3, "over 600": 5}, "percent_of_heat_by_branch": {"1": 32, "2": 27, "3": 10, "4": 3, "5": 2, "6": 1, "7 to 132": 25}, "modes_that_carry_the_most_heat": [{"branch": 1, "at": "q = (1/5, 0, −1/5)", "equivalent_wavevectors": 2, "frequency_cm-1": 35, "speed_km_per_s": 3.2, "lifetime_ps": 23, "percent_of_heat": 5.7}, {"branch": 2, "at": "q = (1/5, 1/5, −1/5)", "equivalent_wavevectors": 4, "frequency_cm-1": 49, "speed_km_per_s": 3.6, "lifetime_ps": 8.8, "percent_of_heat": 4.3}, {"branch": 2, "at": "q = (0, 0, 1/5)", "equivalent_wavevectors": 2, "frequency_cm-1": 31, "speed_km_per_s": 4.1, "lifetime_ps": 13, "percent_of_heat": 4.1}, {"branch": 1, "at": "q = (0, 0, 1/5)", "equivalent_wavevectors": 2, "frequency_cm-1": 30, "speed_km_per_s": 3.8, "lifetime_ps": 13, "percent_of_heat": 3.5}, {"branch": 1, "at": "q = (1/5, 1/5, 0)", "equivalent_wavevectors": 4, "frequency_cm-1": 48, "speed_km_per_s": 3.5, "lifetime_ps": 7.5, "percent_of_heat": 3.5}, {"branch": 3, "at": "q = (0, 0, 1/5)", "equivalent_wavevectors": 2, "frequency_cm-1": 52, "speed_km_per_s": 5.9, "lifetime_ps": 4.8, "percent_of_heat": 3.2}, {"branch": 1, "at": "q = (1/5, 1/5, −1/5)", "equivalent_wavevectors": 4, "frequency_cm-1": 41, "speed_km_per_s": 3.0, "lifetime_ps": 8.2, "percent_of_heat": 2.9}, {"branch": 1, "at": "q = (0, 1/5, 1/5)", "equivalent_wavevectors": 4, "frequency_cm-1": 37, "speed_km_per_s": 3.4, "lifetime_ps": 6.6, "percent_of_heat": 2.6}], "heat_capacity_weighted_anharmonic_linewidth_percent_of_frequency": 5.3, "cubic_forces_at_classical_thermal_displacements_percent_of_harmonic": 19, "four_phonon_percent_of_heat_carrying_phonons_scattering": 17, "tunnelling_percent_of_conductivity": 41}, "structure": {"cell": {"a": 6.991, "b": 8.36, "c": 9.011, "beta": 113.16}, "sites": [["Zn", "4e", 0.1947, 0.058, 0.3161], ["Co", "4e", 0.2685, 0.0737, 0.8926], ["P", "4e", 0.0321, 0.7236, 0.9681], ["P", "4e", 0.4385, 0.7318, 0.258], ["O", "4e", 0.0179, 0.0899, 0.6566], ["O", "4e", 0.0543, 0.6135, 0.3997], ["O", "4e", 0.1237, 0.2317, 0.4515], ["O", "4e", 0.2493, 0.6692, 0.0999], ["O", "4e", 0.3803, 0.2398, 0.2965], ["O", "4e", 0.385, 0.61, 0.8097], ["O", "4e", 0.474, 0.5985, 0.3818]], "relaxed_in": "r²SCAN+U (U = 2.3 eV on Co)", "starting_structure": "a calculated one from the Materials Project"}, "ground_state": {"method": "r²SCAN+U", "program": "dft", "energy_above_hull_meV_per_atom": 0, "magnetic_order": "antiferromagnetic"}, "notes_on_the_results": {"notes": ["Those differ slightly, which adds to the error of any difference between the runs, and can by itself fail a check.", "The direction of the lowest principal value lies 31° from the normal to a and b.", "The conductivity would be 16% higher without four-phonon scattering, and unchanged in the relaxation-time approximation.", "Our own correction for the longest sound waves, which phono3py's mesh samples poorly, gives 11% of the conductivity.", "The grains' walls are taken to scatter every phonon. The conductivity in grains includes 0.80 W/(m K) of tunnelling, which was calculated again with the walls' scattering added to the modes' widths. The values by axis within one grain include tunnelling.", "Tunnelling isn't calculated again for the mean values without four-phonon scattering and with one isotope of each element, but is held at 0.80 W/(m K).", "By the fitted force constants, the lowest optical mode at Γ is 71 cm⁻¹, with 46% of its kinetic energy on O (21% on O6 and 14% on O4), 30% on Zn, 14% on P (11% on P2) and 11% on Co; and the lowest mode of the waves that double the cell, at q = (0, 1/2, 0), is 60 cm⁻¹, with 39% of its kinetic energy on O, 22% on Zn, 21% on P (11% on P2) and 19% on Co. A mode can be low because its atoms are heavy, so these shares needn't show which atom is held most loosely.", "At 600 K its phonons are strongly damped. Heat then also shifts their frequencies, which is left out, and can change the value by a third or more.", "A separate calculation of its harmonic spectrum, by frozen waves, found no imaginary mode at its own wavevectors.", "The remaining notes are on the crystal's structure and ground state.", "Learned potentials relaxed some other structures of this formula and put them higher, and DFT didn't calculate them, so one may still be lower."]}, "run_times": {"this_property": ["Drawing of randomly displaced supercells: 7 s on 4 vCPUs (AMD EPYC).", "r²SCAN+U single point, 71 runs (spin-polarised): from 61 s (132 atoms, 2 k-points) to 12 min (220 atoms, 4 k-points) on 16 vCPUs (AMD EPYC), summing to 4.4 h.", "r²SCAN+U single point, with its SCF unconverged, 2 runs (220 atoms, 2 k-points, spin-polarised): 27 to 28 min each on 16 vCPUs (AMD EPYC).", "r²SCAN+U single point, 2 runs (220 atoms, 2 k-points, spin-polarised): 47 to 91 min each on 32 vCPUs (Intel Xeon).", "r²SCAN+U single point (176 atoms, 2 k-points, spin-polarised): 15 min on 16 vCPUs (AMD EPYC).", "PBEsol+U single point, 3 runs (44 atoms, spin-polarised): from 19 s (24 k-points) to 41 s (72 k-points) on 16 vCPUs (AMD EPYC), summing to 88 s.", "PBEsol+U search for the lowest filling of the orbitals (44 atoms, 6 k-points, spin-polarised, light settings): 9.4 min on 4 vCPUs (AMD EPYC).", "PBEsol+U relaxation (44 atoms, 24 k-points, spin-polarised, 7 steps): 47 s on 16 vCPUs (AMD EPYC).", "PBEsol+U single point with band energies, 2 runs (44 atoms, 72 k-points, spin-polarised): 97 s (bands at 67 k-points) and 2.3 min (bands at 108 k-points) on 16 vCPUs (AMD EPYC).", "PBEsol+U DFPT permittivity and Born charges with their ground state (44 atoms, 24 k-points, spin-polarised): 21 min on 16 vCPUs (AMD EPYC).", "phono3py and FourPhonon, phonon Boltzmann transport with three-phonon scattering and randomly sampled four-phonon processes, after a fit of force constants to given forces (44 atoms, 125 three-phonon q-points): 34 min on 16 vCPUs (Intel Xeon).", "Together these used 180 vCPU-hours."]}}